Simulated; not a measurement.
{"formula": "C15H20N2O2", "space_group": "C2", "property": "orbital make-up of the electronic states", "method": {"name": "r²SCAN+rVV10, with Löwdin's projections of the states", "program": "our DFT code", "known_error": "In our tests on 61 crystals, our DFT code and VASP agreed within 0.05 eV on a centre and 1 point on a share nine times in ten, but another choice of orbitals often changes a share by 10 to 60% of itself, and typically moves a centre by 0.1 eV, or by 0.3 for an early metal's d and 0.7 for a metal's p."}, "notes": ["Our DFT code projects the states on free atoms' orbitals, made orthogonal by Löwdin's method, and our own script averages over energy, so counts and shares are approximate.", "A shell's centre is the mean energy of the middle 80% of its filled states, over all its element's atoms, and its marks are the means around their 10% and 90% points. Its count includes its share of the bonds, so a formally empty shell has one too.", "Energies are from the valence-band top, and states are counted down to −12 eV. A shell may have gaps between its marks, so its centre is a mean and needn't be a level. Weight in a distant band can pull a mark far out, and the centre too.", "The shares of the highest filled and the lowest empty state are means over any states that are degenerate with them. Those within 0.3 eV can differ, since a flatter band nearby can outweigh that state.", "The rest of the states lies in shells that aren't named, such as most elements' outer s, or in no orbital, as between the atoms.", "The remaining notes are on the crystal's structure and ground state.", "In a crystal of molecules, the gap in r²SCAN+rVV10 was typically 35 to 45% narrower than by G₀W₀ in our tests."], "caution": "Some of these results are doubtful; see the notes after them.", "structure": {"cell": {"a": 14.192, "b": 11.863, "c": 8.654, "beta": 113.62}, "sites": [["C", "4c", 0.0851, 0, 0.2336], ["C", "4c", 0.0937, 0.7966, 0.3305], ["C", "4c", 0.1172, 0.2909, 0.4627], ["C", "4c", 0.1504, 0.308, 0.057], ["C", "4c", 0.146, 0.8935, 0.2859], ["C", "4c", 0.1707, 0.2785, 0.3461], ["C", "4c", 0.1668, 0.6993, 0.4271], ["C", "4c", 0.1738, 0.0469, 0.7928], ["C", "4c", 0.1943, 0.2789, 0.6475], ["C", "4c", 0.1922, 0.7329, 0.7341], ["C", "4c", 0.2308, 0.7376, 0.6076], ["C", "4c", 0.2406, 0.6773, 0.343], ["C", "4c", 0.2582, 0.3841, 0.7046], ["C", "4c", 0.2486, 0.7663, 0.8971], ["C", "4c", 0.251, 0.577, 0.2815], ["H", "4c", 0.0074, 0.9836, 0.1394], ["H", "4c", 0.0341, 0.7617, 0.215], ["H", "4c", 0.0396, 0.3338, 0.1497], ["H", "4c", 0.0497, 0.5882, 0.3149], ["H", "4c", 0.0571, 0.2262, 0.4318], ["H", "4c", 0.0826, 0.4907, 0.905], ["H", "4c", 0.0529, 0.8269, 0.4071], ["H", "4c", 0.0958, 0.5954, 1.0163], ["H", "4c", 0.0791, 0.3732, 0.4417], ["H", "4c", 0.0783, 0.6051, 0.5163], ["H", "4c", 0.0763, 0.0384, 0.3423], ["H", "4c", 0.1152, 0.7016, 0.7059], ["H", "4c", 0.1224, 0.061, 0.1822], ["H", "4c", 0.1257, 0.1175, 0.7971], ["H", "4c", 0.1233, 0.979, 0.7195], ["H", "4c", 0.1502, 0.2687, 0.7247], ["H", "4c", 0.2031, 0.5089, 0.2936], ["H", "4c", 0.2212, 0.4561, 0.7348], ["H", "4c", 0.2174, 0.7626, 0.9924], ["H", "4c", 0.2128, 0.0143, 0.9214], ["O", "4c", 0.0726, 0.5726, 0.8997], ["O", "4c", 0.0917, 0.3433, 0.9119], ["N", "4c", 0.1092, 0.5976, 0.4297], ["N", "4c", 0.1159, 0.3102, 0.1841]], "relaxed_in": "r²SCAN+rVV10", "starting_structure": "a measured one from the Crystallography Open Database"}, "values": {"filled_shells": {"C 2p": {"electrons_per_atom": 2.8, "centre_eV": -4.72, "lower_mark_eV": -8.9, "upper_mark_eV": -1.0}, "H 1s": {"electrons_per_atom": 0.6, "centre_eV": -5.38, "lower_mark_eV": -9.3, "upper_mark_eV": -2.5}, "O 2p": {"electrons_per_atom": 4.9, "centre_eV": -3.73, "lower_mark_eV": -7.8, "upper_mark_eV": -1.1}, "N 2p": {"electrons_per_atom": 3.9, "centre_eV": -5.03, "lower_mark_eV": -10.1, "upper_mark_eV": -0.3}}, "shares_within_0.3_eV_of_the_valence_band_top_percent": {"C 2p": 59, "N 2p": 23, "O 2p": 11, "H 1s": 5, "the rest": 4}, "shares_within_0.3_eV_of_the_conduction_band_bottom_percent": {"C 2p": 72, "N 2p": 15, "H 1s": 4, "O 2p": 3, "the rest": 5}, "shares_of_the_highest_filled_state_percent": {"N 2p": 44, "C 2p": 43, "H 1s": 5, "O 2p": 2, "the rest": 5}, "shares_of_the_lowest_empty_state_percent": {"C 2p": 71, "N 2p": 15, "H 1s": 6, "O 2p": 2, "the rest": 6}}, "ground_state": {"method": "r²SCAN+rVV10", "program": "our DFT code", "energy_above_hull_meV_per_atom": 146, "magnetic_order": "none"}, "notes_on_the_results": {"notes": ["What a shell has below the lowest energy that is counted, as in the 2s bands of N, O and F, is left out, so its count can be short. That limit may run through a band here, so the marks and centres of N 2p may depend on it.", "The remaining notes are on the crystal's structure and ground state.", "Its volume ends 6% smaller than in the measured structure from which it began. The calculation leaves out thermal and zero-point expansion."]}, "run_times": {"this_property": ["Our DFT code, r²SCAN+rVV10 single point with density of states (78 atoms, 36 k-points, 7×7×7 k-mesh for the density of states): 3.8 min on 16 vCPUs (AMD EPYC)."]}}